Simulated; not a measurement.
{"formula": "MgAlO(PO4)", "space_group": "P2_1/c", "property": "surface energy and band edges", "of": {"face": "(1 0 0)", "termination": "Mg, with O at 0.49 Å beneath it as cut"}, "method": {"name": "r²SCAN on a slab, with HSE06 for the band edges that are marked so", "program": "dft", "known_error": "In our tests on ten faces, ionisation energies were on average 0.4 eV off in HSE06 and 0.8 in r²SCAN, and up to 1.1 and 1.7 too low (MgO), and seven faces' affinities 0.3 and 0.4 eV off on average, and up to 0.9 and 1.2; the surface energy is untested."}, "notes": ["The band edges are the crystal's own, and leave out the face's states in the gap.", "The cut breaks 22.1 Mg–O (2.03 to 2.10 Å) bonds per nm², for the two new faces together.", "The slab is bare and stoichiometric. A learned potential (PET-OMat) chose its cut and starting positions, from which r²SCAN relaxed it, with its middle held. A reconstruction may have been missed.", "The remaining notes are on the crystal's structure and ground state.", "The gap in r²SCAN is typically 20 to 30% too narrow, by our tests."], "caution": "Some of these results are doubtful; see the notes after them.", "values": {"surface_energy_J_per_m2": 1.27, "ionisation_energy_eV": 8.75, "electron_affinity_eV": 2.93, "ionisation_energy_hse06_eV": 9.61, "electron_affinity_hse06_eV": 2.64, "gap_at_face_eV": 5.16, "filled_surface_states_above_valence_top_eV": 0.56, "empty_surface_states_below_conduction_bottom_eV": 0.1, "tensile_surface_stress_averaged_over_directions_N_per_m": 1.1, "outer_atoms_move_out_from_slab_middle_A": {"Mg": -1.43}}, "structure": {"cell": {"a": 7.125, "b": 10.326, "c": 5.262, "beta": 90.31}, "sites": [["Mg", "4e", 0.0204, 0.1426, 0.0928], ["Al", "4e", 0.3597, 0.1705, 0.6758], ["P", "4e", 0.2208, 0.5936, 0.913], ["O", "4e", 0.0896, 0.685, 0.0598], ["O", "4e", 0.1164, 0.5397, 0.6797], ["O", "4e", 0.2712, 0.2099, 0.9727], ["O", "4e", 0.2781, 0.0166, 0.5916], ["O", "4e", 0.3957, 0.6672, 0.828]], "relaxed_in": "r²SCAN", "starting_structure": "a calculated one from the Materials Project", "slab": {"atoms": 96, "thickness_A": 21.4, "surface_cell": {"a": 5.26, "b": 10.33, "gamma": 90.0}}}, "ground_state": {"method": "r²SCAN", "program": "dft", "energy_above_hull_meV_per_atom": 2, "magnetic_order": "none"}, "notes_on_the_results": {"notes": ["Relaxing moves Mg atoms by up to 2.1 Å, so the values are of a face that has rearranged, and may no longer end as it was cut.", "The surface stress isn't converged with thickness: a thinner slab gives 1.4 N/m.", "Another cut of this face gives 1.25 J/m²."]}, "run_times": {"this_property": ["The learned potential PET-OMat, first guess at the structure, which DFT may not use (32 atoms): 12 s on 4 vCPUs (AMD EPYC).", "The learned potential PET-OMat, screening and relaxations of candidate slabs, 3 runs (at most 128 atoms): from 2.6 min (1 face) to 27 min (15 faces) on 16 vCPUs (AMD EPYC), summing to 43 min.", "r²SCAN relaxation in a fixed cell, 8 runs (cell with vacuum): from 16 s (32 atoms, 12 k-points, 5 steps) to 66 s (96 atoms, 8 k-points, 7 steps) on 16 vCPUs (AMD EPYC), summing to 5.5 min.", "r²SCAN single point, 10 runs (cell with vacuum): from 9 s (64 atoms, 3 k-points) to 37 s (96 atoms, 8 k-points) on 16 vCPUs (AMD EPYC), summing to 3.4 min.", "r²SCAN single point, 5 runs (32 atoms): from 14 s (6 k-points, cell with vacuum) to 31 s (12 k-points, cell with vacuum) on 4 vCPUs (AMD EPYC), summing to 94 s.", "r²SCAN single point with band energies, 4 runs (cell with vacuum): from 48 s (96 atoms, 8 k-points, bands at 22 k-points) to 56 s (96 atoms, 8 k-points, bands at 18 k-points) on 16 vCPUs (AMD EPYC), summing to 3.5 min.", "r²SCAN single point with band energies, 2 runs (32 atoms, bands at 1 k-point): 11 s (18 k-points) and 11 s (16 k-points) on 4 vCPUs (AMD EPYC).", "HSE06 single point with band energies (32 atoms, 18 k-points, bands at 1 k-point): 20 s on 16 vCPUs (AMD EPYC).", "HSE06 single point, 4 runs (cell with vacuum): from 20 s (32 atoms, 6 k-points) to 90 s (64 atoms, 6 k-points) on 16 vCPUs (AMD EPYC), summing to 4.2 min.", "Together these used 16 vCPU-hours.", "These runs were for 4 cuts of its faces together."]}}